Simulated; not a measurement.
{"formula": "K2ZrSi3O9", "space_group": "P6_3/m", "property": "effective masses", "method": {"name": "r²SCAN without spin–orbit coupling or phonons, as the bare bands' conductivity masses, averaged over each edge's carriers at 300 K", "program": "The DFT code and BoltzTraP2 26.3.1", "known_error": "We have no test on bands as narrow as its holes', whose masses depend strongly on the functional, and whose real carriers often hop as small polarons, while in our tests the electrons' masses of 12 semiconductors were 8% off HSE06's."}, "notes": ["A carrier's mass is the harmonic mean over directions.", "The distance to the next band is the least at one k-point, among the states within 0.1 eV of the edge.", "The remaining notes are on the crystal's structure and ground state.", "The gap in r²SCAN is typically 20 to 30% too narrow, by our tests."], "structure": {"cell": {"a": 6.927, "c": 10.242}, "sites": [["K", "4f", "1/3", "2/3", 0.0547], ["Zr", "2b", 0, 0, 0], ["Si", "6h", 0.3859, 0.1241, 0.25], ["O", "6h", 0.4841, 0.3949, 0.25], ["O", "12i", 0.0161, 0.7611, 0.6167]], "relaxed_in": "r²SCAN", "starting_structure": "a measured one from the Crystallography Open Database"}, "values": {"electron_mass_mₑ": 0.56, "electron_masses_by_direction_mₑ": {"in the ab plane": 0.55, "along c": 0.58}, "electron_density_of_states_mass_mₑ": 0.54, "effective_density_of_conduction_states_at_300_K_per_cm3": 9.9e+18, "conduction_bottom_at": "Γ", "distance_to_the_next_conduction_band_eV": 0.17, "hole_mass_mₑ": 5.8, "hole_masses_by_direction_mₑ": {"in the ab plane": 9.2, "along c": 3.3}, "hole_density_of_states_mass_mₑ": 11, "effective_density_of_valence_states_at_300_K_per_cm3": 8.6e+20, "valence_top_at": "M", "distance_to_the_next_valence_band_eV": 0.0}, "ground_state": {"method": "r²SCAN", "program": "dft", "energy_above_hull_meV_per_atom": 0, "magnetic_order": "none"}, "run_times": {"this_property": ["r²SCAN single point with band energies, 5 runs (30 atoms, 48 k-points): from 11 s (bands at 24 k-points) to 64 s (bands at 320 k-points) on 16 vCPUs (AMD EPYC), summing to 3.1 min.", "BoltzTraP2, band interpolation and Boltzmann transport (30 atoms, 12 bands, 291 irreducible k-points): 6 s on 4 vCPUs (AMD EPYC).", "Together these used 49 vCPU-minutes."]}}